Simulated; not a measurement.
{"formula": "TlCdI3", "space_group": "Pnma", "property": "spin–orbit splittings at the band edges", "method": {"name": "r²SCAN with spin–orbit coupling", "program": "dft", "known_error": "In our tests on 11 semiconductors with no atom heavier than tellurium, r²SCAN's split-off energies were typically 5% under the measured ones (in Carrier and Wei, arXiv:cond-mat/0403409), while its gaps are usually too narrow, and its spin splittings have had only one test against measurement (Sakano et al., arXiv:1205.3005)."}, "notes": ["The bands, and so the gap, were made self-consistent with spin–orbit coupling, with no atom moved.", "The crystal has an inversion, which with time reversal keeps every level twofold, so no band's spins are split.", "Coordinates of k are in the reciprocal axes of the conventional cell.", "The remaining notes are on the crystal's structure and ground state.", "Without spin–orbit coupling, the gap in r²SCAN+rVV10 of a halide of Tl or Pb is typically about 10% too narrow.", "With spin–orbit coupling a gap in r²SCAN+rVV10 is usually too narrow, so it needn't be nearer the real one than the gap without."], "caution": "The crystal's structure or ground state is in some doubt; see the notes after the results.", "values": {"r²SCAN_gap_without_the_coupling_eV": 2.44, "r²SCAN_gap_with_the_coupling_eV": 2.18, "valence_top_at": "near k = (0, 0, 0.25)", "conduction_bottom_at": "near k = (0, 0.42, 0.5)", "valence_spin_splitting_meV": 0, "valence_spin_splitting_coefficient_α_eV_Å": 0, "conduction_spin_splitting_meV": 0, "conduction_spin_splitting_coefficient_α_eV_Å": 0}, "structure": {"cell": {"a": 10.08, "b": 4.394, "c": 16.24}, "sites": [["Tl", "4c", 0.0596, 0.25, 0.176], ["Cd", "4c", 0.333, 0.25, 0.9444], ["I", "4c", 0.2087, 0.25, 0.7846], ["I", "4c", 0.3377, 0.25, 0.5106], ["I", "4c", 0.477, 0.25, 0.1078]], "relaxed_in": "r²SCAN+rVV10", "starting_structure": "a calculated one from the Materials Project"}, "ground_state": {"method": "r²SCAN+rVV10", "program": "dft", "energy_above_hull_meV_per_atom": 2, "magnetic_order": "none"}, "notes_on_the_results": {"notes": ["Without the coupling, neither edge is a threefold level that lies clear of the other bands, so no split-off energy is given.", "The remaining notes are on the crystal's structure and ground state.", "Learned potentials relaxed some other structures of this formula and put them higher, and DFT didn't calculate them, so one may still be lower.", "The ground state's band edges weren't searched for again with spin–orbit coupling, so its gap with that may be too wide."]}, "run_times": {"this_property": ["r²SCAN single point, 2 runs (20 atoms): 21 s (16 k-points) and 42 s (60 k-points) on 4 vCPUs (AMD EPYC).", "r²SCAN single point with band energies, 3 runs (20 atoms, 16 k-points): from 11 s (bands at 12 k-points) to 20 s (bands at 37 k-points) on 16 vCPUs (AMD EPYC), summing to 46 s.", "r²SCAN+SOC single point with band energies (20 atoms, 16 k-points, with a search for the band edges over many further k-points): 34 s on 16 vCPUs (AMD EPYC).", "Together these used 26 vCPU-minutes."]}}